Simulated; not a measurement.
{"formula": "Sc2Mn17C2", "space_group": "C2/m", "property": "electric field gradients and quadrupole couplings", "method": {"name": "r²SCAN", "program": "dft", "known_error": "In our tests on 74 crystals, none a known magnet or with a U, 83 quadrupole couplings lay typically 10% from the measured ones, but small ones can be far off, and in four salts with nearly degenerate d orbitals Fe's Mössbauer splittings were mostly 1.6 to 3 times too large."}, "notes": ["The gradients are for atoms at rest. Vzz is the tensor's principal value of largest size. A coupling is the size of eQVzz/h, for the isotope's tabulated quadrupole moment Q (Stone, IAEA, INDC(NDS)-0833, 2021). A site's number counts its element's sites in the structure's order.", "The remaining notes are on the crystal's structure and ground state.", "r²SCAN can give a metal moments that are too large, or that the real one lacks, and can choose the wrong order.", "r²SCAN's large moments on Mn made several metals' volumes over 5% too large in our tests."], "caution": "Some of these results are doubtful; see the notes after them.", "structure": {"cell": {"a": 10.144, "b": 8.686, "c": 6.757, "beta": 100.19}, "sites": [["Sc", "4i", 0.3257, 0, 0.1523], ["Mn", "2a", 0, 0, 0], ["Mn", "4f", 0.25, 0.25, 0.5], ["Mn", "4h", 0, 0.2913, 0.5], ["Mn", "4i", 0.106, 0, 0.416], ["Mn", "4i", 0.3644, 0, 0.6565], ["Mn", "8j", 0.1029, 0.2494, 0.1576], ["Mn", "8j", 0.1401, 0.1423, 0.7861], ["C", "4e", 0.25, 0.25, 0]], "relaxed_in": "r²SCAN", "starting_structure": "a calculated one from the Alexandria database"}, "values": {"sites": {"Sc": {"Vzz_1e21_V_per_m2": 3.11, "asymmetry": 0.81, "Vzz_axis": "at 88° to its shortest bond (to C)", "isotope": "45Sc", "quadrupole_coupling_size_MHz": 16.5, "highest_NQR_line_MHz": 3.3}, "Mn1": {"Vzz_1e21_V_per_m2": 3.2, "asymmetry": 0.01, "isotope": "55Mn", "quadrupole_coupling_size_MHz": 25.5, "highest_NQR_line_MHz": 7.65}, "Mn2": {"Vzz_1e21_V_per_m2": 2.79, "asymmetry": 0.5, "isotope": "55Mn", "quadrupole_coupling_size_MHz": 22.3, "highest_NQR_line_MHz": 6.4}, "Mn3": {"Vzz_1e21_V_per_m2": -2.69, "asymmetry": 0.17, "isotope": "55Mn", "quadrupole_coupling_size_MHz": 21.5, "highest_NQR_line_MHz": 6.4}, "Mn4": {"Vzz_1e21_V_per_m2": -2.06, "asymmetry": 0.39, "isotope": "55Mn", "quadrupole_coupling_size_MHz": 16.5, "highest_NQR_line_MHz": 4.8}, "Mn5": {"Vzz_1e21_V_per_m2": -4.59, "asymmetry": 0.62, "isotope": "55Mn", "quadrupole_coupling_size_MHz": 36.6, "highest_NQR_line_MHz": 10.3}, "Mn6": {"Vzz_1e21_V_per_m2": 6.6, "asymmetry": 0.81, "isotope": "55Mn", "quadrupole_coupling_size_MHz": 52.7, "highest_NQR_line_MHz": 14.4}, "Mn7": {"Vzz_1e21_V_per_m2": 6.03, "asymmetry": 0.92, "isotope": "55Mn", "quadrupole_coupling_size_MHz": 48.2, "highest_NQR_line_MHz": 12.9}, "C": {"Vzz_1e21_V_per_m2": 1.21, "asymmetry": 0.74}}}, "ground_state": {"method": "r²SCAN", "program": "dft", "energy_above_hull_meV_per_atom": 77, "magnetic_order": "ferrimagnetic"}, "notes_on_the_results": {"notes": ["At Mn1, Mn2, Mn3, Mn4, Mn5, Mn6, Mn7 and C, a coarser mesh of k-points may change the gradient by up to a quarter, or by 0.04 × 10²¹ V/m² where it is small.", "The gradients are those of the magnetic state, whose order, uneven filling of the orbitals or slight distortion can give a site a gradient or an asymmetry that the structure's symmetry forbids. Where it makes a site's atoms differ, the largest is given. Vzz runs from −2.69 to +0.55 at Mn3, from +5.54 to +6.60 at Mn6 and from −4.67 to +6.03 at Mn7. An NQR line leaves out the hyperfine field of that order, which would split it.", "Where the asymmetry is near 1, Vzz's sign and axis say little.", "The remaining notes are on the crystal's structure and ground state.", "A non-collinear magnetic order, of which none was calculated, is likely to be lower.", "In its magnetic order, a distortion shifts atoms by up to 0.08 Å, which is averaged out in the structure that is given."]}, "run_times": {"this_property": ["r²SCAN single point with electric field gradients, 2 runs (21 atoms, spin-polarised): 3.0 min (288 k-points) and 16 min (700 k-points) on 16 vCPUs."]}}